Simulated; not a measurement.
{"formula": "Tl3InCr2Cl9", "space_group": "P-3m1", "property": "relaxed structure and formation energy", "method": {"name": "r²SCAN+U+rVV10 (U = 1 eV on Cr)", "program": "our DFT code", "known_error": "On oxides and halides with a U in our tests, it missed measured formation enthalpies by 0.03 eV per atom and volumes by 2% on average. Its competing phases and elements may have used any of our builds. Put on one zero, their energies agreed within 0.13 meV per atom in nine of ten, but about one magnetic run in fifty ended in another state."}, "notes": ["A learned potential took the relaxation's first steps, and DFT finished it. No distortion of lower symmetry was looked for, except any that an order of spins or orbitals brings, so the crystal may be unstable against one.", "The values with spin–orbit coupling rest on a further run, with no atom moved and the spins started along c. All the others leave it out. In our tests on six compounds, our DFT code and VASP differed by 0.01 eV per atom on average in the coupling's effect on the formation energy.", "The hull is built from a list of measured and predicted phases of these elements, in the same method. Most of those were relaxed by a learned potential and then loosely by DFT, which in a few left the potential's cell as it was.", "The energies of the metals with a U, and of O₂, F₂ and Cl₂, each have a shift that is fitted to measured formation enthalpies.", "A label such as Tl1 counts that element's sites, in the structure's order.", "The formation energy is relative to hcp Tl, fcc In, Cr's fitted energy and Cl₂'s fitted energy.", "Our list of phases has no other structure of this formula, so none was compared.", "r²SCAN+U+rVV10 can choose the wrong magnetic order, or give one to a crystal that really has none."], "caution": "Some of these results are doubtful; see the notes after them.", "structure": {"cell": {"a": 7.104, "c": 8.748}, "sites": [["Tl", "1a", 0, 0, 0], ["Tl", "2d", "1/3", "2/3", 0.317], ["In", "1b", 0, 0, 0.5], ["Cr", "2d", "1/3", "2/3", 0.8419], ["Cl", "3e", 0.5, 0, 0], ["Cl", "6i", 0.1715, 0.8285, 0.6759]], "relaxed_in": "r²SCAN+U+rVV10 (U = 1 eV on Cr)", "before_relaxation": {"source": "a calculated one from the Alexandria database", "space_group": "P-3m1", "cell": {"a": 7.108, "c": 9.743}, "sites": [["Tl", "1a", 0, 0, 0], ["Tl", "2d", "1/3", "2/3", 0.2723], ["In", "1b", 0, 0, 0.5], ["Cr", "2d", "1/3", "2/3", 0.8477], ["Cl", "3e", 0.5, 0, 0], ["Cl", "6i", 0.1736, 0.8264, 0.7143]]}}, "values": {"formation_energy_eV_per_atom": -1.228, "energy_above_hull_meV_per_atom": 54, "band_gap_eV": 0.0, "states_at_fermi_level_per_eV_per_atom": 0.09, "unenhanced_sommerfeld_coefficient_mJ_per_K2_per_mol_of_atoms": 0.21, "density_g_per_cm3": 5.0, "volume_Å3_per_atom": 25.49, "magnetic_order": "antiferromagnetic", "kind_of_order_is_decided_in_this_method": true, "net_moment_μB_per_formula_unit": 0.0, "formation_energy_with_spin_orbit_eV_per_atom": -1.188, "band_gap_with_spin_orbit_eV": 0.0, "states_at_fermi_level_with_spin_orbit_per_eV_per_atom": 0.09, "dimensions_of_bonding": 3, "is_polar": false, "nearest_neighbours_Å": {"Cr–Cl": 2.46, "In–Cl": 2.61, "Tl–Cl": 3.45}, "neighbours": {"Tl1": "12 Cl (6 at 3.53 and 6 at 3.55 Å) [TlCl₁₂ cuboctahedron]", "Tl2": "12 Cl (3 at 3.45, 6 at 3.55 and 3 at 3.72 Å) [TlCl₁₂ cuboctahedron]", "In": "6 Cl at 2.61 Å [InCl₆ octahedron]", "Cr": "6 Cl (3 at 2.46 and 3 at 2.47 Å) [CrCl₆ octahedron]", "Cl1": "2 Cr at 2.47 Å (180° apart) and 4 Tl (2 at 3.45 and 2 at 3.55 Å)", "Cl2": "1 Cr at 2.46 Å, 1 In at 2.61 Å (Cr–Cl–In 180°) and 4 Tl (1 at 3.53, 2 at 3.55 and 1 at 3.72 Å)"}, "lowest_mixture_of_other_formulas": [{"formula": "TlCrCl3", "space_group": "P2_1/c", "share_of_atoms": 0.667, "formation_energy_eV_per_atom": -1.304, "structure_is_from": "our own calculations"}, {"formula": "Tl3InCl6", "space_group": "P4_2/m", "share_of_atoms": 0.222, "formation_energy_eV_per_atom": -1.291, "structure_is_by_analogy": true}, {"formula": "In7Cl9", "space_group": "Pa-3", "share_of_atoms": 0.089, "formation_energy_eV_per_atom": -1.074, "structure_is_from": "the Materials Project"}, {"formula": "InCl3", "space_group": "C2/m", "share_of_atoms": 0.022, "formation_energy_eV_per_atom": -1.377, "structure_is_by_analogy": true}], "energy_above_that_mixture_meV_per_atom": 54}, "notes_on_the_results": {"notes": ["The states at the Fermi level are averaged over about 0.1 eV. Its bands overlap so little that this average may be what gives it most of them, so they and the Sommerfeld coefficient are only rough.", "Through its 12 Cl, Tl1 shares faces with 6 Tl, 2 In and 6 Cr, and corners with 12 Tl. Through its 12 Cl, Tl2 shares faces with 6 Tl, 3 In and 5 Cr, and corners with 12 Tl. Through its 6 Cl, In shares faces with 8 Tl, and corners with 6 Cr. Through its 6 Cl, Cr shares faces with 8 Tl, and corners with 3 In and 3 Cr (Cr–Cl–Cr 180°).", "Occupations of the d shells' natural orbitals, out of 1 for each spin, with U = 1 eV on Cr: Cr, majority 0.99 × 3, 0.68 × 2 and minority 0.12 × 2, 0.04 × 3.", "The electrons with a U may settle in several states, and this is the lowest that a search found in this cell.", "It has no gap, as the valence and conduction bands overlap, by at least 0.12 eV.", "With spin–orbit coupling it has no gap, as the valence and conduction bands overlap by at least 0.11 eV. Without it there is none, as they overlap by at least 0.12 eV. The two overlaps come from different k-points, so a change in them needn't all be the coupling's.", "The crystal comes out as a metal with its U, which suits insulators: a U favours moments, and an order of charges or orbitals that would open a gap can be missed."]}, "run_times": {"relaxation_and_ground_state": ["The learned potential PET-OMat, first guess at the structure, which DFT may not use (15 atoms): 11 s on 4 vCPUs (AMD EPYC).", "Our DFT code, r²SCAN+U+rVV10 single point, 8 runs (15 atoms, spin-polarised): from 30 s to 98 s (both of those: 36 k-points) on 4 vCPUs (Intel Xeon), summing to 9.1 min.", "Our DFT code, r²SCAN+U+rVV10 single point, 27 runs (spin-polarised, light settings): from 8 s (15 atoms, 4×4×4 k-mesh) to 46 s (30 atoms, 24 k-points) on 16 vCPUs, summing to 9.9 min.", "Our DFT code, r²SCAN+U+rVV10 search for the lowest filling of the orbitals, 2 runs (spin-polarised, light settings): 75 s (30 atoms, 4 k-points) and 5.9 min (15 atoms, 9 k-points) on 4 vCPUs (Intel Xeon).", "Our DFT code, r²SCAN+U+rVV10 relaxation, 7 runs (spin-polarised): from 54 s (15 atoms, 108 k-points, 8 steps) to 2.8 min (15 atoms, 108 k-points, 16 steps) on 16 vCPUs, summing to 10 min.", "Our DFT code, r²SCAN+U+rVV10 single point with band energies, 3 runs (30 atoms, 120 k-points, spin-polarised): from 57 s (bands at 49 k-points) to 3.6 min (bands at 51 k-points) on 16 vCPUs, summing to 5.7 min.", "Our DFT code, r²SCAN+U+rVV10 single point with density of states (30 atoms, 30 k-points, 240-point k-mesh for the density of states, spin-polarised): 72 s on 16 vCPUs (Intel Xeon).", "Our DFT code, r²SCAN+U+rVV10+SOC single point with density of states (30 atoms, 30 k-points, 240-point k-mesh for the density of states): 5.4 min on 16 vCPUs (Intel Xeon).", "Our DFT code, r²SCAN+U+rVV10+SOC single point with band energies (30 atoms, 30 k-points, bands at 13 k-points): 1.9 min on 16 vCPUs (Intel Xeon).", "Together these used 10 vCPU-hours."]}}